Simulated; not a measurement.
{"formula": "La2BiO2", "space_group": "I4/mmm", "property": "phonon-limited electrical resistivity", "method": {"name": "An attempt at harmonic phonons and their coupling to the electrons by linear response in r²SCAN, without spin–orbit coupling, and then at the Boltzmann equation, whose result our own script scales to the converged plasma energy", "program": "dft", "known_error": "In our tests, several metals that have been made had an imaginary phonon in PBEsol, and of the 48 that didn't, three had one in r²SCAN."}, "notes": ["The DFT code relaxed the crystal again in r²SCAN, where its volume is the same. Linear response gave its harmonic phonons and their coupling to the electrons, on a mesh that stands for a supercell 11 Å wide. The electrons' smearing of 0.4 eV, with which the phonons were calculated, can hide a weak charge-density wave. For the sums over the Fermi surface, the phonons and their coupling were interpolated onto a much denser mesh.", "Spin–orbit coupling is left out, which may matter with Bi."], "caution": "Some of these results are doubtful; see the notes after them.", "structure": {"cell": {"a": 4.077, "c": 14.239}, "sites": [["La", "4e", 0, 0, 0.3353], ["Bi", "2a", 0, 0, 0], ["O", "4d", 0, 0.5, 0.25]], "relaxed_in": "r²SCAN", "starting_structure": "a calculated one from the Materials Project"}, "values": {"resistivity_300K_microohm_cm": null}, "ground_state": {"method": "r²SCAN", "program": "dft", "energy_above_hull_meV_per_atom": 0, "magnetic_order": "none"}, "notes_on_the_results": {"notes": ["No value is given. In r²SCAN it has an imaginary harmonic phonon, of 2.8i meV at q = (0.2, 0, 1) in the reciprocal axes of the cell that is given. The crystal may distort, or be held by its atoms' own motion, or the functional may be wrong. A mode this small can also come from too few k-points. In that phonon, Bi has 69% of the atoms' mean square displacement, La 18% and O 14%. That displacement is 70% in the plane of a and b and 30% along c. Of the mean square motion between Bi and its nearest neighbours (La and Bi), 38% is along the bonds and the rest across them. The run stops at the first phonon past about 2.5i meV, so any that it hadn't reached may be more strongly imaginary. There were 2 runs, in which the phonons' mesh, the k-points and the Fermi surface's mesh stood for supercells of the following widths. At 11, 34 and 90 Å, some phonons came out imaginary between the calculated wavevectors, and λ was 0.58. At 14, 28 and 114 Å, a calculated phonon was imaginary, at 2.8i meV. The last run that gave numbers is the one at 11, 34 and 90 Å.", "The run's numbers follow all the same. They may be far off.", "By the Boltzmann equation, phonons give a perfect crystal 61.3 μΩ cm at 300 K, as the inverse of its mean conductivity. It is 40.9 in the plane of a and b, and 22988 along c.", "Carriers, in r²SCAN: a plasma energy of 4.14 eV, 0.15 states per eV per atom at the Fermi level, and a root mean square speed of 1.00 × 10⁶ m/s. The plasma energy is a root mean square over directions. It is 5.07 in the plane of a and b, and 0.163 along c.", "Scattering: λ = 0.58, and λ_tr = 0.92 with each collision counted by how much it turns the current. Half of λ_tr comes from phonons under 4.1 meV. The lifetime, by Drude's formula, is 4.65 fs.", "In μΩ cm, the resistivity is 1207 λ_tr over the square of the plasma energy in eV, times 1.00 for how fully 300 K excites the phonons, and times 0.95 for the rest: the current favours the states that scatter least, and the bands change within kT of the Fermi level. With only the temperature and the phonons' excitation changed, as in Ziman's formula, it rises by 0.336% per K at 300 K, and falls to 15 μΩ cm at 77 K, where that formula errs high. Half of the resistivity at 77 K comes from phonons under 4.1 meV.", "The mean free path, weighted by the current, is 5.02 nm. A square wire 8 nm wide along a, the best of three directions at right angles, would have 45.3 μΩ cm, if its walls scatter every electron diffusely. Wires in other directions may differ: in our two tests on cubic metals, they gave up to 7% more in NiAl, and about twice as much in ReO₃.", "By Drude's formula, the resistivity is scaled from the plasma energy on the Fermi surface's mesh to the converged one. The mean free path isn't scaled, and its change with the mesh isn't given. With an eighth of the points on the mesh for the Fermi surface, the resistivity comes out 4% lower, and changes by up to 14% along single directions, and the wire's differs by 12%. That is usually mostly the coarser mesh's own error, and no error bar. The full mesh's density of states is within 3% of the converged one. These numbers are from the run at 11, 34 and 90 Å. The phonons were calculated directly at none of the wavevectors that would double the primitive cell, so an instability there could be missed. The usual correction of the interpolated phonons, from the Fermi surface's mesh, couldn't be had, so they are interpolated plainly, which can put λ a fifth or more off."]}, "run_times": {"this_property": ["r²SCAN single point, 2 runs (5 atoms): 6 s (72 k-points) and 13 s (800 k-points) on 4 vCPUs (AMD EPYC).", "r²SCAN relaxation (5 atoms, 400 k-points, 3 steps): 12 s on 4 vCPUs (AMD EPYC).", "r²SCAN DFPT electron–phonon coupling with its ground state, Boltzmann resistivity and Eliashberg equations (5 atoms, 243 k-points, 9-point q-mesh, 4,608-point fine k- and q-mesh): 8.6 min on 16 vCPUs (AMD EPYC).", "r²SCAN DFPT electron–phonon coupling with its ground state, Boltzmann resistivity and Eliashberg equations, stopped early after an imaginary phonon (5 atoms, 200 k-points, 25-point q-mesh): 4.2 min on 16 vCPUs (AMD EPYC).", "Together these used 3.5 vCPU-hours."]}}